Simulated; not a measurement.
{"molecule": "RuCl2(CO)3", "what": "How tricarbonyldichlororuthenium ionises, takes up an electron and breaks into ions, in the gas", "formula": "C3Cl2O3Ru", "ligands": {"CO": "carbonyl"}, "about": "Each species is calculated as one molecule in vacuum, in its lowest form found. Molecules are chosen to fill series, and some have never been made.", "series": ["The ions of MCl2(CO)3, in the gas", "The ions of Ru(CO)3X2, in the gas", "The ions of RuClₙ(CO)3, in the gas", "The ions of RuCl2(CO)ₙ, in the gas", "Ions by the loss of Cl from MCl2(CO)3, in the gas", "Ions by the loss of X from Ru(CO)3X2, in the gas", "Ions by the loss of Cl from RuCl2(CO)ₙ, in the gas", "Ions by the loss of CO from MCl2(CO)3, in the gas", "Ions by the loss of CO from Ru(CO)3X2, in the gas", "Ions by the loss of CO from RuClₙ(CO)3, in the gas", "Ions by the loss of CO from RuCl2(CO)ₙ, in the gas"], "method": {"program": "PySCF 2.15.1, with density fitting. Our own code converges most of its orbitals, by direct minimisation, moves the atoms, and does some of its sums in a faster order.", "structures": "Relaxed in ωB97X-D3(BJ) and def2-TZVP (def2-SVP on C and H past 12 atoms), with core potentials beyond Kr, and with diffuse s and p functions for an anion. Differences of its forces gave the harmonic vibrations. Hirshfeld's charges and spins rest on spherical, spin-restricted Hartree–Fock atoms in their ground configurations, with fractional fillings.", "search": "A neutral's shapes, conformers and spins were searched with the learned potential OrbMol-v2, and then with DFT. Each ion was relaxed in its likely spins, first in def2-SVP, from the neutral's structure, from forms that the potential proposed and, with up to 8 atoms, from stretched and bent ones. It's the lowest form that any start reached, even if its bonds changed. Other isomers weren't searched for, and may lie lower.", "energies": "Differences of single points on those structures, with all electrons and scalar relativity (X2C), in x2c-TZVPPall with diffuse s, p and d functions (on H, x2c-TZVPall with a diffuse s). Each electronic state is the lowest found in ωB97X-D3(BJ), and the other methods start from it. Open shells are unrestricted, and so is a singlet where that was found to lower it. The main method is ωB97M-V, whose VV10 term is added after convergence, and B2GP-PLYP is a double hybrid. Each species has the spin that is lowest in ωB97M-V, unless all three other functionals put another lower. PBE0, and r²SCAN more so, tend to spread a hole or an extra electron too widely, which makes such ions too stable. An anion counts only if it holds its electron, in ωB97M-V and at its own structure, since the energy of one that doesn't depends on the basis.", "shared_terms": "Every method's value includes the same spin–orbit shift, from two-component X2C with Boettger's screening, in a split-valence basis, with 30% exact and 70% non-collinear Slater exchange, whose spin part is scaled where a transition metal's spin would otherwise change. In tests that scaling itself lowered a state by up to 0.14 eV (2% of an ionisation energy), and which states had it isn't recorded. The shift can also miss much of a degenerate level's lowering, which matters most in small radicals of heavy metals. Adiabatic values and thresholds are for 0 K, with the same unscaled zero-point energies. Vertical ones have none. An affinity is positive where the anion lies below the neutral.", "neutrals_whose_search_was_refined_in_PBE0-D3(BJ)_in_dft": ["CO"]}, "checks_against_measurements": ["On 24 measured vertical ionisation energies of transition metals' compounds (d⁰ and d¹⁰ halides and oxides, metallocenes and two carbonyls), ωB97M-V is off by a mean of 0.22 eV (2.3%), which passes the limit of 5% that was set beforehand, as do its trends. It had no case like this one, so this counts as unchecked.", "On 23 measured adiabatic ionisation energies of transition metals' compounds (small oxides, carbonyls, Cp compounds and three monofluorides), ωB97M-V is off by a mean of 0.22 eV (2.9%), which passes the limit of 5% that was set beforehand, as do its trends. It had no case like this one, so this counts as unchecked.", "On 36 measured adiabatic electron affinities of transition metals' compounds (mostly oxides and carbonyls, with only two halides), ωB97M-V is off by a mean of 0.20 eV (9.8%), which passes the limit of 12% that was set beforehand, as do its trends. It had no case like this one, so this counts as unchecked.", "On 14 measured vertical detachment energies (two thirds of them of metal halides' closed-shell anions), ωB97M-V is off by a mean of 0.13 eV (2.7%), but that is too few to judge. It gave no value for 1 more. Its mean signed error is -2.0%, and its largest is 0.22 eV. Its differences between related molecules are 17% off, and 5 of the 5 that are clearly not zero have the right sign. The other methods' mean errors are PBE0-D3(BJ) 11.1% on 14, r²SCAN-D4 15.0% on 14, B2GP-PLYP-D3(BJ) 5.4% on 14, CCSD(T) 1.2% on 14.", "On 16 measured thresholds of dissociative ionisation (of halomethanes, three hydrides and three carbonyls), ωB97M-V is off by a mean of 0.25 eV (2.1%), which passes the limit of 3% that was set beforehand, as do its trends. It had no case like this one, so this counts as unchecked.", "Vertical affinities and the other thresholds have no check of their own."], "check_of_the_search": "120 of these molecules, of up to 25 atoms, were drawn at random and calculated again from other starts, with twice the search. Of 63 main-group ones, 59 kept their ionisation energies and adiabatic affinity within 0.05 eV (about 0.5% of an ionisation energy), and in 1 a value changed by over 0.2 eV or only one search found the ion. Of 57 with a transition metal, 54 kept their ionisation energies and adiabatic affinity within 0.05 eV (about 0.5% of an ionisation energy), and in none a value changed by over 0.2 eV or only one search found the ion.", "check_in_a_second_code": "Psi4 1.11 repeated ωB97M-V's single points for 56 small molecules drawn at random, from its own first guess and with no search for the electronic state. Of 99 adiabatic ionisation energies and affinities, 88 agree within 0.02 eV (about 0.2% of an ionisation energy, or 1% of an affinity), and 9 differ by over 0.1 eV. In 8 of those Psi4's total energies are the higher, as they would be if it stopped in a higher state. The median difference is 0.3 meV. ", "doubts": ["Some of these results are doubtful; see the notes after them."], "ionisation": {"vertical_ionisation_energy": {"eV": {"ωB97M-V": 9.77, "PBE0-D3(BJ)": 9.6, "r²SCAN-D4": 9.47, "B2GP-PLYP-D3(BJ)": 9.66}, "agreement": "They agree on its sign, and span 0.30 eV (3% of ωB97M-V's).", "of_which_eV": {"spin–orbit": -0.02}}, "adiabatic_ionisation_energy": {"eV": {"ωB97M-V": 9.28, "PBE0-D3(BJ)": 9.31, "r²SCAN-D4": 9.34, "B2GP-PLYP-D3(BJ)": 9.44}, "agreement": "They agree on its sign, and span 0.16 eV (2% of ωB97M-V's).", "of_which_eV": {"zero-point": -0.02, "spin–orbit": -0.04}}, "the_ion's_relaxation_from_the_neutral's_structure_in_ωB97M-V_eV": -0.45, "the_orbital_that_is_emptied_in_ωB97M-V": {"percent_on": {"Cl 3p": 61, "Ru 4d": 34}, "rms_radius_Å": 2.0, "without_that_electron_it_is_a": "doublet"}}, "attachment": {"vertical_electron_affinity": {"eV": {"ωB97M-V": 2.28, "PBE0-D3(BJ)": 2.34, "r²SCAN-D4": 2.33, "B2GP-PLYP-D3(BJ)": 2.4}, "agreement": "They agree on its sign, and span 0.12 eV (5% of ωB97M-V's).", "of_which_eV": {"spin–orbit": 0.0}}, "adiabatic_electron_affinity": {"eV": {"ωB97M-V": 2.76, "PBE0-D3(BJ)": 2.81, "r²SCAN-D4": 2.88, "B2GP-PLYP-D3(BJ)": 2.9}, "agreement": "They agree on its sign, and span 0.14 eV (5% of ωB97M-V's).", "of_which_eV": {"zero-point": 0.06, "spin–orbit": 0.0}}, "anion's_vertical_detachment_energy": {"eV": {"ωB97M-V": 3.19, "PBE0-D3(BJ)": 3.24, "r²SCAN-D4": 3.21, "B2GP-PLYP-D3(BJ)": 3.35}, "agreement": "They agree on its sign, and span 0.16 eV (5% of ωB97M-V's).", "of_which_eV": {"spin–orbit": 0.0}}, "the_ion's_relaxation_from_the_neutral's_structure_in_ωB97M-V_eV": -0.42, "the_extra_electron's_orbital_in_the_relaxed_anion_in_ωB97M-V": {"percent_on": {"Ru 4d": 46, "C 2p": 16, "C 2s": 14, "Cl 3p": 11, "O 2p": 7, "beyond the free atoms' filled and partly filled shells": 5}, "rms_radius_Å": 1.8, "without_that_electron_it_is_a": "singlet"}}, "breaking": {"a_threshold_is": "The least energy that an electron has to bring, for two parts at rest in their lowest forms. An ion can appear later than that, since no barrier or rate of breaking is calculated, and attachment happens only at the molecule's resonances, which aren't calculated either. A negative threshold means that the step gives out energy. To break a bond into neutrals or an ion pair, an electron usually has to excite the molecule first, which can take several eV more than the energy given. Only the breaks that are listed were calculated, and another, such as one within a ligand or the loss of H2 or HX, may need less.", "breaks": [{"parts": [{"species": "RuCl(CO)3", "name": "tricarbonylchlororuthenium", "spins": {"RuCl(CO)3": "doublet", "RuCl(CO)3⁺": "singlet", "RuCl(CO)3⁻": "singlet"}, "in_ωB97M-V_eV": {"adiabatic ionisation energy": 8.06, "adiabatic electron affinity": 2.56}}, {"species": "Cl", "name": "chlorine atom", "spins": {"Cl": "doublet", "Cl⁺": "triplet", "Cl⁻": "singlet"}, "in_ωB97M-V_eV": {"adiabatic ionisation energy": 12.99, "adiabatic electron affinity": 3.59}}], "thresholds": [{"bond dissociation energy at 0 K": "RuCl2(CO)3 → RuCl(CO)3 + Cl", "eV": {"ωB97M-V": 2.88, "PBE0-D3(BJ)": 2.98, "r²SCAN-D4": 3.17, "B2GP-PLYP-D3(BJ)": 3.02}, "agreement": "They agree on its sign, and span 0.29 eV (10% of ωB97M-V's).", "of_which_eV": {"zero-point": -0.07, "spin–orbit": -0.04}}, {"dissociative ionisation": "e⁻ + RuCl2(CO)3 → RuCl(CO)3⁺ + Cl + 2 e⁻", "eV": {"ωB97M-V": 10.94, "PBE0-D3(BJ)": 11.01, "r²SCAN-D4": 11.13, "B2GP-PLYP-D3(BJ)": 11.06}, "agreement": "They agree on its sign, and span 0.19 eV (2% of ωB97M-V's).", "of_which_eV": {"zero-point": -0.04, "spin–orbit": -0.04}, "dissociation_energy_of_RuCl2(CO)3⁺_into_these_in_ωB97M-V_eV": 1.66}, {"dissociative ionisation": "e⁻ + RuCl2(CO)3 → RuCl(CO)3 + Cl⁺ + 2 e⁻", "eV": {"ωB97M-V": 15.87, "PBE0-D3(BJ)": 15.95, "r²SCAN-D4": 16.2, "B2GP-PLYP-D3(BJ)": 15.91}, "agreement": "They agree on its sign, and span 0.33 eV (2% of ωB97M-V's).", "of_which_eV": {"zero-point": -0.07, "spin–orbit": -0.02}, "dissociation_energy_of_RuCl2(CO)3⁺_into_these_in_ωB97M-V_eV": 6.59}, {"dissociative attachment": "e⁻ + RuCl2(CO)3 → RuCl(CO)3⁻ + Cl", "eV": {"ωB97M-V": 0.33, "PBE0-D3(BJ)": 0.2, "r²SCAN-D4": 0.19, "B2GP-PLYP-D3(BJ)": -0.22}, "agreement": "They disagree on its sign, and span 0.55 eV (167% of ωB97M-V's).", "of_which_eV": {"zero-point": -0.08, "spin–orbit": -0.04}, "dissociation_energy_of_RuCl2(CO)3⁻_into_these_in_ωB97M-V_eV": 3.09}, {"dissociative attachment": "e⁻ + RuCl2(CO)3 → RuCl(CO)3 + Cl⁻", "eV": {"ωB97M-V": -0.7, "PBE0-D3(BJ)": -0.54, "r²SCAN-D4": -0.4, "B2GP-PLYP-D3(BJ)": -0.49}, "agreement": "They agree on its sign, and span 0.30 eV (43% of ωB97M-V's).", "of_which_eV": {"zero-point": -0.07, "spin–orbit": 0.0}, "dissociation_energy_of_RuCl2(CO)3⁻_into_these_in_ωB97M-V_eV": 2.06}, {"ion pair": "e⁻ + RuCl2(CO)3 → RuCl(CO)3⁺ + Cl⁻ + e⁻", "eV": {"ωB97M-V": 7.36, "PBE0-D3(BJ)": 7.49, "r²SCAN-D4": 7.56, "B2GP-PLYP-D3(BJ)": 7.56}, "agreement": "They agree on its sign, and span 0.20 eV (3% of ωB97M-V's).", "of_which_eV": {"zero-point": -0.04, "spin–orbit": 0.0}}]}, {"parts": [{"species": "RuCl2(CO)2", "name": "dicarbonyldichlororuthenium", "spins": {"RuCl2(CO)2": "singlet", "RuCl2(CO)2⁺": "doublet", "RuCl2(CO)2⁻": "doublet"}, "in_ωB97M-V_eV": {"adiabatic ionisation energy": 9.38, "adiabatic electron affinity": 3.25}}, {"species": "CO", "name": "carbon monoxide", "spins": {"CO": "singlet", "CO⁺": "doublet"}, "in_ωB97M-V_eV": {"adiabatic ionisation energy": 14.21}, "notes": ["No form of CO⁻ was found that holds its electron and lies less than 1 eV above CO, in ωB97X-D3(BJ) and without zero-point energy."]}], "thresholds": [{"bond dissociation energy at 0 K": "RuCl2(CO)3 → RuCl2(CO)2 + CO", "eV": {"ωB97M-V": 1.24, "PBE0-D3(BJ)": 1.42, "r²SCAN-D4": 1.47, "B2GP-PLYP-D3(BJ)": 1.44}, "agreement": "They agree on its sign, and span 0.23 eV (19% of ωB97M-V's).", "of_which_eV": {"zero-point": -0.1, "spin–orbit": 0.0}}, {"dissociative ionisation": "e⁻ + RuCl2(CO)3 → RuCl2(CO)2⁺ + CO + 2 e⁻", "eV": {"ωB97M-V": 10.62, "PBE0-D3(BJ)": 10.75, "r²SCAN-D4": 10.78, "B2GP-PLYP-D3(BJ)": 10.86}, "agreement": "They agree on its sign, and span 0.24 eV (2% of ωB97M-V's).", "of_which_eV": {"zero-point": -0.11, "spin–orbit": -0.03}, "dissociation_energy_of_RuCl2(CO)3⁺_into_these_in_ωB97M-V_eV": 1.34}, {"dissociative ionisation": "e⁻ + RuCl2(CO)3 → RuCl2(CO)2 + CO⁺ + 2 e⁻", "eV": {"ωB97M-V": 15.45, "PBE0-D3(BJ)": 15.4, "r²SCAN-D4": 15.31, "B2GP-PLYP-D3(BJ)": 15.47}, "agreement": "They agree on its sign, and span 0.16 eV (1% of ωB97M-V's).", "of_which_eV": {"zero-point": -0.1, "spin–orbit": 0.0}, "dissociation_energy_of_RuCl2(CO)3⁺_into_these_in_ωB97M-V_eV": 6.17}, {"dissociative attachment": "e⁻ + RuCl2(CO)3 → RuCl2(CO)2⁻ + CO", "eV": {"ωB97M-V": -2.01, "PBE0-D3(BJ)": -1.78, "r²SCAN-D4": -1.69, "B2GP-PLYP-D3(BJ)": -1.88}, "agreement": "They agree on its sign, and span 0.32 eV (16% of ωB97M-V's).", "of_which_eV": {"zero-point": -0.13, "spin–orbit": 0.0}, "dissociation_energy_of_RuCl2(CO)3⁻_into_these_in_ωB97M-V_eV": 0.75}, {"ion pair": "e⁻ + RuCl2(CO)3 → RuCl2(CO)2⁻ + CO⁺ + e⁻", "eV": {"ωB97M-V": 12.21, "PBE0-D3(BJ)": 12.2, "r²SCAN-D4": 12.14, "B2GP-PLYP-D3(BJ)": 12.15}, "agreement": "They agree on its sign, and span 0.07 eV (1% of ωB97M-V's).", "of_which_eV": {"zero-point": -0.12, "spin–orbit": 0.0}}]}], "notes": ["In ωB97M-V the lowest dissociative ionisation here is e⁻ + RuCl2(CO)3 → RuCl2(CO)2⁺ + CO + 2 e⁻, at 10.62 eV. It's the lowest in the other methods too.", "In ωB97M-V the lowest dissociative attachment here is e⁻ + RuCl2(CO)3 → RuCl2(CO)2⁻ + CO, at -2.01 eV. It's the lowest in the other methods too."]}, "structures": [{"species": "RuCl2(CO)3", "spin": "singlet", "spins_relaxed": ["singlet", "triplet", "quintet"], "starts_relaxed": {"by the learned potential": 30, "by DFT": 5}, "in_ωB97X-D3(BJ)": {"parts": [{"part": "Ru", "count": 1, "Hirshfeld_charge_e": 0.4}, {"part": "Cl", "count": 2, "distances_Å": {"Ru–Cl": 2.312}, "Hirshfeld_charge_e": -0.29}, {"part": "CO", "count": 1, "distances_Å": {"Ru–C": 1.828}, "Hirshfeld_charge_e": 0.07}, {"part": "CO", "count": 2, "distances_Å": {"Ru–C": 1.927}, "Hirshfeld_charge_e": 0.05}], "angles_degrees": {"C–Ru–C": [90, 91, 97], "C–Ru–Cl": [86, 99, 170], "Cl–Ru–Cl": [90]}, "zero_point_energy_eV": 0.784, "atoms_Å": "Ru 0.000 0.000 0.000; Cl -0.200 -1.225 -1.950; Cl -1.216 -1.599 1.143; C 1.680 -0.528 0.493; O 2.706 -0.900 0.790; C 0.741 1.380 -1.122; O 1.174 2.169 -1.803; C -0.157 1.052 1.606; O -0.261 1.645 2.561"}}, {"species": "RuCl2(CO)3⁺", "spin": "doublet", "⟨S²⟩_in_ωB97M-V": 0.76, "spins_relaxed": ["doublet", "quartet"], "starts_relaxed": {"by the learned potential": 26, "by DFT": 4}, "in_ωB97X-D3(BJ)": {"parts": [{"part": "Ru", "count": 1, "Hirshfeld_charge_e": 0.52, "Hirshfeld_spin": 0.54}, {"part": "Cl", "count": 2, "distances_Å": {"Ru–Cl": 2.238}, "Hirshfeld_charge_e": -0.08, "Hirshfeld_spin": 0.23}, {"part": "CO", "count": 1, "distances_Å": {"Ru–C": 2.062}, "Hirshfeld_charge_e": 0.22, "Hirshfeld_spin": 0.0}, {"part": "CO", "count": 1, "distances_Å": {"Ru–C": 2.021}, "Hirshfeld_charge_e": 0.22, "Hirshfeld_spin": 0.0}, {"part": "CO", "count": 1, "distances_Å": {"Ru–C": 1.863}, "Hirshfeld_charge_e": 0.19, "Hirshfeld_spin": 0.0}], "angles_degrees": {"C–Ru–C": [87, 95, 178], "C–Ru–Cl": [90, 97], "Cl–Ru–Cl": [166]}, "zero_point_energy_eV": 0.761, "atoms_Å": "Ru 0.000 0.000 0.000; Cl -0.993 -0.086 2.003; Cl 0.618 0.490 -2.094; C -1.293 -1.440 -0.711; O -1.994 -2.216 -1.097; C 1.211 1.467 0.683; O 1.888 2.269 1.061; C 1.384 -1.191 0.375; O 2.225 -1.895 0.606"}}, {"species": "RuCl2(CO)3⁻", "spin": "doublet", "⟨S²⟩_in_ωB97M-V": 0.75, "starts_relaxed": {"by the learned potential": 22, "by DFT": 3}, "in_ωB97X-D3(BJ)": {"parts": [{"part": "Ru", "count": 1, "Hirshfeld_charge_e": 0.24, "Hirshfeld_spin": 0.63}, {"part": "Cl", "count": 2, "distances_Å": {"Ru–Cl": 2.416}, "Hirshfeld_charge_e": -0.43, "Hirshfeld_spin": 0.05}, {"part": "CO", "count": 2, "distances_Å": {"Ru–C": 1.867}, "Hirshfeld_charge_e": -0.13, "Hirshfeld_spin": 0.07}, {"part": "CO", "count": 1, "distances_Å": {"Ru–C": 1.934}, "Hirshfeld_charge_e": -0.1, "Hirshfeld_spin": 0.14}], "angles_degrees": {"C–Ru–C": [93, 95], "C–Ru–Cl": [86, 99, 165], "Cl–Ru–Cl": [91]}, "zero_point_energy_eV": 0.729, "atoms_Å": "Ru 0.000 0.000 0.000; Cl 1.568 1.274 -1.326; Cl 1.327 -2.001 -0.273; C -0.885 -0.920 1.363; O -1.444 -1.495 2.181; C -0.691 1.647 0.544; O -1.130 2.660 0.854; C -1.350 -0.329 -1.345; O -2.293 -0.460 -1.979"}}], "notes_on_the_results": {"doubts": ["The methods disagree on the spin of RuCl2(CO)2⁺: the quartet is lower in ωB97M-V, by up to 0.07 eV. The relaxed RuCl2(CO)2⁺ is taken as the doublet in every method."]}, "run_times": ["search over shapes, conformers and spins, with the learned potential OrbMol-v2, 3 runs (7 to 9 atoms): 23 to 40 s each on 4 vCPUs (AMD EPYC, Intel Xeon).", "ωB97X-D3(BJ) relaxations of a neutral species, with its vibrations, and its single points in four functionals and with spin–orbit coupling, and its ions at that structure, its Hartree–Fock orbitals and its dipole in small fields, in PySCF, 3 runs (7 to 9 atoms): 1,454 to 3,084 s each on 8 vCPUs (AMD EPYC).", "search over the ions' shapes, conformers and spins, with the learned potential OrbMol-v2, 3 runs (7 to 9 atoms): 41 to 46 s each on 4 vCPUs (AMD EPYC).", "ωB97X-D3(BJ) relaxations of a cation, with its vibrations, and its single points in four functionals and with spin–orbit coupling, in PySCF, 3 runs (7 to 9 atoms): 1,482 to 1,978 s each on 8 vCPUs (AMD EPYC, Intel Xeon).", "ωB97X-D3(BJ) relaxations of an anion, with its vibrations, and its single points in four functionals and with spin–orbit coupling, in PySCF, 3 runs (7 to 9 atoms): 1,400 to 2,675 s each on 8 vCPUs (AMD EPYC, Intel Xeon).", "ωB97X-D3(BJ) relaxations of a neutral species, with its vibrations, and its single points in four functionals and with spin–orbit coupling, and its ions at that structure, its Hartree–Fock orbitals and its dipole in small fields, in PySCF, 2 runs (1 to 2 atoms): 20 to 21 s each on 4 vCPUs (AMD EPYC).", "ωB97X-D3(BJ) relaxations of a cation, with its vibrations, and its single points in four functionals and with spin–orbit coupling, in PySCF, 2 runs (1 to 2 atoms): 14 to 26 s each on 4 vCPUs (AMD EPYC).", "ωB97X-D3(BJ) relaxations of an anion, with its vibrations, and its single points in four functionals and with spin–orbit coupling, in PySCF (1 atoms): 13 s on 4 vCPUs (AMD EPYC).", "ωB97X-D3(BJ) relaxations of an anion, in PySCF (2 atoms): 14 s on 4 vCPUs (AMD EPYC)."]}